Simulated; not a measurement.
{"formula": "(H3O)ClO4", "space_group": "P2_1/c", "property": "Bader charges", "method": {"name": "r²SCAN+rVV10, with Bader's analysis of the density", "program": "our DFT code", "known_error": "In our tests on over 100 crystals, our DFT code's and VASP's mean charges of an element differed by 0.01 e in the median, and by about 0.3 e at most, in perchlorates, where our DFT code's match a calculation with all the electrons."}, "notes": ["Sites are numbered by element in the order of the structure's list, and are given only where an element's atoms differ by 0.05 e or more.", "A Bader charge is not an oxidation state: in a salt it's usually smaller, and in an alloy it also counts how the atoms share the space.", "Our own script averages the atoms' charges, and gives any maximum of the density on a bond between two like atoms of a non-metal or metalloid to those atoms.", "The remaining notes are on the crystal's structure and ground state.", "In a crystal of molecules, the gap in r²SCAN+rVV10 was typically 35 to 45% narrower than by G₀W₀ in our tests."], "caution": "The crystal's structure or ground state is in some doubt; see the notes after the results.", "values": {"mean_charges_e": {"H": 0.68, "Cl": 3.32, "O": -1.07}, "charges_of_unlike_sites_e": {"O1": -1.22, "O2": -1.03, "O3": -1.06, "O4": -1.02, "O5": -1.03}, "mean_basin_volumes_Å3": {"H": 1.3, "Cl": 5.2, "O": 15.7}}, "structure": {"cell": {"a": 5.27, "b": 9.154, "c": 8.422, "beta": 120.2}, "sites": [["H", "4e", 0.0632, 0.1024, 0.1752], ["H", "4e", 0.1048, 0.2253, 0.7374], ["H", "4e", 0.1697, 0.677, 0.2764], ["Cl", "4e", 0.4403, 0.0307, 0.7177], ["O", "4e", 0.0416, 0.695, 0.331], ["O", "4e", 0.243, 0.5515, 0.6898], ["O", "4e", 0.301, 0.0993, 0.5415], ["O", "4e", 0.3287, 0.0928, 0.8305], ["O", "4e", 0.3841, 0.6261, 0.2014]], "relaxed_in": "r²SCAN+rVV10", "starting_structure": "a calculated one from the Materials Project"}, "ground_state": {"method": "r²SCAN+rVV10", "program": "our DFT code", "energy_above_hull_meV_per_atom": 63, "magnetic_order": "none"}, "notes_on_the_results": {"notes": ["The remaining notes are on the crystal's structure and ground state.", "Learned potentials relaxed some other structures of this formula and put them higher, and DFT didn't calculate them, so one may still be lower."]}, "run_times": {"this_property": ["Our DFT code, r²SCAN+rVV10 single point with Bader charges (36 atoms, 120 k-points): 16 s on 16 vCPUs (Intel Xeon)."]}}